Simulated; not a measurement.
{"formula": "Ca3MnO4", "space_group": "Pmmm", "property": "electric field gradients and quadrupole couplings", "method": {"name": "r²SCAN+U (U = 1.7 eV on Mn)", "program": "dft", "known_error": "In our tests on 74 crystals, none a known magnet or with a U, 83 quadrupole couplings lay typically 10% from the measured ones, but small ones can be far off, and in four salts with nearly degenerate d orbitals Fe's Mössbauer splittings were mostly 1.6 to 3 times too large."}, "notes": ["The gradients are for atoms at rest. Vzz is the tensor's principal value of largest size. A coupling is the size of eQVzz/h, for the isotope's tabulated quadrupole moment Q (Stone, IAEA, INDC(NDS)-0833, 2021). A site's number counts its element's sites in the structure's order.", "The gradients are those of the magnetic state, whose order, uneven filling of the orbitals or slight distortion can give a site a gradient or an asymmetry that the structure's symmetry forbids. Where it makes a site's atoms differ, the largest is given. An NQR line leaves out the hyperfine field of that order, which would split it.", "The remaining notes are on the crystal's structure and ground state.", "In our tests on oxides of divalent Mn or Ni, the gap in r²SCAN with a U was mostly too narrow, by up to 1.8 eV.", "r²SCAN+U can choose the wrong magnetic order, or give one to a crystal that really has none."], "caution": "Some of these results are doubtful; see the notes after them.", "structure": {"cell": {"a": 3.324, "b": 4.726, "c": 6.64}, "sites": [["Ca", "1a", 0, 0, 0], ["Ca", "2t", 0.5, 0.5, 0.2563], ["Mn", "1c", 0, 0, 0.5], ["O", "1e", 0, 0.5, 0], ["O", "1g", 0, 0.5, 0.5], ["O", "2s", 0.5, 0, 0.2617]], "relaxed_in": "r²SCAN+U (U = 1.7 eV on Mn)", "starting_structure": "a calculated one from the Open Quantum Materials Database"}, "values": {"sites": {"Ca1": {"Vzz_1e21_V_per_m2": -1.46, "asymmetry": 0.93, "isotope": "43Ca", "quadrupole_coupling_size_MHz": 1.44, "highest_NQR_line_MHz": 0.279}, "Ca2": {"Vzz_1e21_V_per_m2": 0.44, "asymmetry": 0.31, "isotope": "43Ca", "quadrupole_coupling_size_MHz": 0.43, "highest_NQR_line_MHz": 0.091}, "Mn": {"Vzz_1e21_V_per_m2": 1.83, "asymmetry": 0.61, "Vzz_axis": "along b (towards a neighbouring O)", "isotope": "55Mn", "quadrupole_coupling_size_MHz": 14.6, "highest_NQR_line_MHz": 4.12}, "O1": {"Vzz_1e21_V_per_m2": -0.27, "asymmetry": 0.67, "isotope": "17O", "quadrupole_coupling_size_MHz": 0.167, "highest_NQR_line_MHz": 0.047}, "O2": {"Vzz_1e21_V_per_m2": 5.33, "asymmetry": 0.04, "isotope": "17O", "quadrupole_coupling_size_MHz": 3.3, "highest_NQR_line_MHz": 0.989}, "O3": {"Vzz_1e21_V_per_m2": -2.88, "asymmetry": 0.2, "isotope": "17O", "quadrupole_coupling_size_MHz": 1.78, "highest_NQR_line_MHz": 0.531}}}, "ground_state": {"method": "r²SCAN+U", "program": "dft", "energy_above_hull_meV_per_atom": 21, "magnetic_order": "antiferromagnetic"}, "notes_on_the_results": {"notes": ["By Löwdin's projections, Mn's d orbitals hold 5.23 electrons, and dxy + dx²−y² − (dxz + dyz)/2 − dz² is +0.01, with z along the axis of Vzz. These counts move charge from anions to cations, so they compare only between sites with like neighbours, and to about 0.03 electron. A positive imbalance makes Vzz more positive, but uneven p orbitals, which aren't counted, often outweigh it.", "Where the asymmetry is near 1, Vzz's sign and axis say little."]}, "run_times": {"this_property": ["r²SCAN+U single point with electric field gradients (16 atoms, 192 k-points, spin-polarised): 18 s on 16 vCPUs (AMD EPYC).", "r²SCAN+U single point (16 atoms, 192 k-points, spin-polarised): 20 s on 16 vCPUs (AMD EPYC).", "Together these used 10 vCPU-minutes."]}}